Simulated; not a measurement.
{"formula": "Ge4SeS3", "space_group": "P-1", "property": "a dopant's or impurity's charge states, levels and formation energy", "of": {"defect": "interstitial Al"}, "series": ["Guests between the atoms in Ge4SeS3 (P-1)", "Al between the atoms in different crystals"], "results": {"r²SCAN+rVV10": {"method": {"name": "r²SCAN+rVV10 supercell at one k-point, searched from several starting structures in PBEsol, with more supplied afterwards, corrected for its size, and set against HSE06's band edges, with the energies of the states that are stable or nearly so from a larger supercell of 144 atoms at four k-points", "program": "VASP 6.6.1 for the supercells and the alignment of the band edges, and our DFT code for the host's permittivities, gap in HSE06 and competing phases, with our own scripts for the search, the relaxations and the size correction", "known_error": "As it's run here, against 10 measured levels of interstitials (all in Si or Ge), this method was 0.08 eV off on average, or 7% of the gap (18% at worst), where guessing mid-gap is 27% off. Any that it didn't find in the gap (2) count as at its edge. That passed our mark. The tests of the method as it's run here weren't blind: the calculation, and our rules for which values count, were refined after results on those cases had been seen, though nothing was fitted to them. Formation energies were checked only for 8 interstitial 3d metals in Si, and were 0.43 eV (16%) from measured ones on average, and mostly too low.", "formation_energies": "They are VASP's, all shifted by under 0.01 eV, which is our DFT code's difference from it on single points at a charge of +1, each with its own elements. That is because VASP's PAW files here are lighter."}, "values": {"host_band_gap_in_HSE06_eV": 1.62, "stable_charges": [3, 2, 1, -1], "further_charges_may_be_stable": true, "transition_levels": [{"charges": "+3/+2", "above_valence_band_eV": 0.41, "below_conduction_band_eV": 1.21}, {"charges": "+2/+1", "above_valence_band_eV": 0.48, "below_conduction_band_eV": 1.13}, {"charges": "+1/-1", "above_valence_band_eV": 0.97, "below_conduction_band_eV": 0.65}], "formation_energy_with_fermi_level_at_valence_band_top_eV": {"+3": 1.12, "+2": 1.53, "+1": 2.01, "0": 3.1, "-1": 3.95}, "formation_energy_with_fermi_level_in_mid_gap_eV": 2.82, "growth_for_these_energies": {"favours_the_defect": "most", "chemical_potentials_from_elements_at_0_K_eV": {"Al": -2.25}, "in_equilibrium_with": ["the phases into which the crystal would decompose, in its place", "elemental Ge", "solid GeS₂ from the Materials Project", "solid Al₂S₃ from the Materials Project"]}, "unpaired_electrons": {"+3": 0, "+2": 1, "+1": 0, "-1": 0}, "capture_of_a_carrier": {"check_of_the_relaxation_energy": {"method": "r²SCAN+rVV10 in VASP, on its own structures, corrected for each cell's size", "in_the_first_supercell_at_one_k_point_eV": 0.32, "in_144_atoms_with_four_k_points_eV": 0.39}, "charge_before": -1, "captures": "hole", "zero_phonon_line_eV": 0.85, "relaxation_energy_eV": 0.32, "mean_phonon_energy_meV": 19, "huang_rhys_factor": 17.4, "classical_barrier_to_nonradiative_capture_eV": 0.21, "emission_peak_if_radiative_eV": 0.53, "emission_width_at_300_K_eV": 0.31}}, "bader_charges": {"method": "Bader's partition of r²SCAN+rVV10's density in our DFT code, on VASP's structures and spins, in units of e. They are usually much smaller than formal charges.", "by_the_cell's_charge": {"+3": {"guest": 2.33, "nearest_neighbours": [{"element": "Se", "count": 1, "mean_charge": -0.96, "in_the_perfect_crystal": -0.68}, {"element": "S", "count": 3, "mean_charge": -1.11, "in_the_perfect_crystal": -0.86}]}, "+2": {"guest": 2.25, "nearest_neighbours": [{"element": "Ge", "count": 1, "mean_charge": -0.03, "in_the_perfect_crystal": 0.8}, {"element": "Se", "count": 1, "mean_charge": -0.98, "in_the_perfect_crystal": -0.68}, {"element": "S", "count": 2, "mean_charge": -1.15, "in_the_perfect_crystal": -0.86}]}, "+1": {"guest": 2.27, "nearest_neighbours": [{"element": "Ge", "count": 1, "mean_charge": -0.12, "in_the_perfect_crystal": 0.86}, {"element": "S", "count": 3, "mean_charge": -1.15, "in_the_perfect_crystal": -0.86}]}, "−1": {"guest": 2.2, "nearest_neighbours": [{"element": "Ge", "count": 1, "mean_charge": -0.29, "in_the_perfect_crystal": 0.8}, {"element": "Se", "count": 1, "mean_charge": -1.0, "in_the_perfect_crystal": -0.68}, {"element": "S", "count": 2, "mean_charge": -1.16, "in_the_perfect_crystal": -0.86}]}}}, "second_code": {"method": "Our DFT code repeated the stable states in r²SCAN+rVV10 as single points on VASP's structures and spins, with its own PAW files and its own energies of the elements. It then searched each for a lower electronic state, with the spin free and the atoms held. The structures, the band edges, any change in a larger supercell and any hydrogen-like estimate are taken from the first calculation, so those aren't checked.", "levels_above_valence_band": {"(+3/+2)": {"VASP_eV": 0.41, "dft_eV": 0.38, "difference_as_percent_of_the_gap": -1.6}, "(+2/+1)": {"VASP_eV": 0.48, "dft_eV": 0.49, "difference_as_percent_of_the_gap": 0.6}, "(+1/−1)": {"VASP_eV": 0.97, "dft_eV": 0.98, "difference_as_percent_of_the_gap": 0.5}}, "formation_energy_from_the_elements_in_mid_gap": {"VASP_eV": 0.57, "dft_eV": 0.57, "difference_as_percent": 0.5}, "search_by_charge": {"+3": "It found no state more than 0.05 eV lower.", "+2": "It found no state more than 0.05 eV lower.", "+1": "It found no state more than 0.05 eV lower.", "−1": "It found no state more than 0.05 eV lower."}}, "g0w0": {"method": "Our DFT code ran G₀W₀ from r²SCAN, without spin–orbit coupling, on the host's own cell, with a k-mesh of 3×3×2, and on the defect's closed shells, with the supercell's 64 sites and one k-point. A closed shell's quasiparticle gives the level with the atoms held, and our own code corrects that for the cell's size, taking its charge as a point. VASP's energy of the relaxation that follows is added where an electron leaves, and subtracted where one arrives. A level that takes several electrons at once is the mean of its steps. These levels weren't converged in the cell's size or checked against measurements, and a d or f level can depend strongly on the functional from which G₀W₀ starts.", "host's_gap_eV": 1.77, "levels": {"(+2/+1)": {"r²SCAN+rVV10's_level_as_percent_of_HSE06's_gap": 30, "G₀W₀'s_level_above_its_valence_band_eV": 0.48, "as_percent_of_its_gap": 27, "steps": [{"from_charge": 1, "to_charge": 2, "G₀W₀'s_level_with_the_atoms_held_eV": 0.09, "r²SCAN+rVV10's_relaxation_energy_eV": 0.23, "change_in_a_larger_supercell_eV": 0.16}]}}}}, "HSE06": {"method": {"name": "HSE06 supercell at one k-point, with the atoms relaxed from where r²SCAN+rVV10 left them after a search in PBEsol, and from the structures that were supplied afterwards, and corrected for its size, with r²SCAN+rVV10's changes of energy in a larger supercell of 144 atoms at four k-points", "program": "Our DFT code, after the semilocal runs in VASP 6.6.1, with our own scripts for the search, the relaxations and the size correction", "known_error": "As it's run here, against 9 measured levels of interstitials (all in Si or Ge), this method was 0.13 eV off on average, or 12% of the gap (28% at worst), where guessing mid-gap is 26% off. Any that it didn't find in the gap (2) count as at its edge. That missed our pass mark, since it lacked over a fifth of the levels. It gave no value for 1 more. The tests of the method as it's run here weren't blind: the calculation, and our rules for which values count, were refined after results on those cases had been seen, though nothing was fitted to them."}, "values": {"host_band_gap_eV": 1.64, "stable_charges": [3, 1, -1], "further_charges_may_be_stable": true, "transition_levels": [{"charges": "+3/+1", "above_valence_band_eV": 0.48, "below_conduction_band_eV": 1.16}, {"charges": "+1/-1", "above_valence_band_eV": 1.01, "below_conduction_band_eV": 0.63}]}}, "DD-RSH-CAM": {"method": {"name": "DD-RSH-CAM supercell at one k-point, with the atoms relaxed from where r²SCAN+rVV10 left them after a search in PBEsol, and from the structures that were supplied afterwards, and corrected for its size, with r²SCAN+rVV10's changes of energy in a larger supercell of 144 atoms at four k-points", "program": "Our DFT code, after the semilocal runs in VASP 6.6.1, with our own scripts for the search, the relaxations and the size correction", "known_error": "As it's run here, against 9 measured levels of interstitials (all in Si or Ge), this method was 0.23 eV off on average, or 20% of the gap (54% at worst), and mostly too high, where guessing mid-gap is 26% off. Any that it didn't find in the gap (2) count as at its edge. That missed our pass mark, since it lacked over a fifth of the levels. It gave no value for 1 more. The tests of the method as it's run here weren't blind: the calculation, and our rules for which values count, were refined after results on those cases had been seen, though nothing was fitted to them."}, "values": {"host_band_gap_eV": 1.57, "stable_charges": [3, 1, -1], "further_charges_may_be_stable": true, "transition_levels": [{"charges": "+3/+1", "above_valence_band_eV": 0.52, "below_conduction_band_eV": 1.05}, {"charges": "+1/-1", "above_valence_band_eV": 0.99, "below_conduction_band_eV": 0.58}]}}}, "formation_energy_from_the_elements_in_mid_gap": {"about": "The guest comes from its element at 0 K, and any atom that it replaces returns to its own, so no compound limits their chemical potentials. The Fermi level is in the middle of HSE06's gap, and each method has its own lowest charge there. The elements have r²SCAN's structures and magnetic orders in each method, but for weak moments and moves worth under 0.05 eV, and any change that r²SCAN found in a larger supercell is added in each. Unless it's noted otherwise, the r²SCAN and rev-vdW-DF2 values are VASP's, shifted by our DFT code's difference from it on single points in r²SCAN. The HSE06 value comes from the same code and supercells as its levels, with no dispersion forces. The rev-vdW-DF2 value comes from single points in VASP on r²SCAN's structures and spins, at each charge within 0.5 eV of the lowest in r²SCAN. HSE06's and rev-vdW-DF2's formation energies haven't been checked against measurements.", "r²SCAN+rVV10": {"program": "VASP, shifted towards our DFT code", "charge": 1, "energy_eV": 0.57}, "HSE06": {"program": "our DFT code", "charge": 1, "energy_eV": 0.52, "by_charge_with_fermi_level_at_valence_band_top_eV": {"+3": -1.26, "+1": -0.29, "−1": 1.72}}, "rev-vdW-DF2": {"program": "VASP, shifted towards our DFT code", "charge": 1, "energy_eV": 0.71}, "agreement": {"on_the_sign": "they agree", "spread_eV": 0.19, "spread_as_percent_of_the_mean_size": 32}}, "explaining_quantities": {"about": "These are for the first supercell, and the charges that came out stable, except those whose energy is only an estimate. Each functional relaxes from the last one's structure, and stops once it's predicted to gain under 8 meV more (16 in r²SCAN, after its first step), so distances may be a few hundredths of an Å off its own minimum, or still the last one's. One k-point can split bonds that should be equal, by as much as 6% for a soft centre in a narrow gap, and so a splitting of that size doesn't show a real distortion. A guest's move off its site may be false too. Orbitals are Kohn–Sham ones at the supercell's one k-point, which misses the band edges, and count from that functional's own valence-band top with no correction for the cell's charge, so they aren't transition levels. The nearest atoms needn't all be bonded.", "host_band_edges_on_r²SCAN+rVV10's_structure_with_the_mean_potentials_aligned": {"r²SCAN+rVV10": {"valence_band_top_eV": 0.0, "conduction_band_bottom_eV": 1.24}, "HSE06": {"valence_band_top_eV": -0.19, "conduction_band_bottom_eV": 1.43}}, "host_static_permittivity_in_r²SCAN_principal_values": [16.8, 17.2, 20.9], "r²SCAN+rVV10": {"moments_and_shares": "within VASP's atomic spheres", "by_charge": {"+3": {"nearest_atoms_Å": {"S": [2.25, 2.25, 2.26], "Se": [2.4]}, "largest_move_of_a_host_atom_Å": 1.2, "the_cell's_moment_μB": 0, "highest_filled_orbital": {"eV": -0.19, "percent_on_the_guest": 0}, "lowest_empty_orbital": {"eV": 1.25, "percent_on_the_guest": 1}}, "+2": {"nearest_atoms_Å": {"S": [2.23, 2.25], "Se": [2.38], "Ge": [2.44]}, "largest_move_of_a_host_atom_Å": 1.81, "the_cell's_moment_μB": 1, "moment_on_the_guest_μB": 0.01, "highest_filled_orbital": {"eV": 0.52, "percent_on_the_guest": 2}, "lowest_empty_orbital": {"eV": 0.88, "percent_on_the_guest": 2}}, "+1": {"nearest_atoms_Å": {"S": [2.23, 2.25, 2.27], "Ge": [2.42]}, "largest_move_of_a_host_atom_Å": 1.78, "the_cell's_moment_μB": 0, "highest_filled_orbital": {"percent_on_the_guest": 2}, "lowest_empty_orbital": {"eV": 1.28, "percent_on_the_guest": 0}}, "-1": {"nearest_atoms_Å": {"S": [2.25, 2.26], "Se": [2.39], "Ge": [2.44]}, "largest_move_of_a_host_atom_Å": 2.0, "the_cell's_moment_μB": 0, "highest_filled_orbital": {"eV": 0.33, "percent_on_the_guest": 1}, "lowest_empty_orbital": {"eV": 1.32, "percent_on_the_guest": 0}}}}, "HSE06": {"moments_and_shares": "Hirshfeld's and Voronoi's, in our DFT code", "by_charge": {"+3": {"nearest_atoms_Å": {"S": [2.25, 2.26, 2.26], "Se": [2.41]}, "largest_move_of_a_host_atom_Å": 1.19, "the_cell's_moment_μB": 0, "highest_filled_orbital": {"eV": -0.17, "percent_on_the_guest": 0}, "lowest_empty_orbital": {"eV": 1.66, "percent_on_the_guest": 2}}, "+1": {"nearest_atoms_Å": {"S": [2.25, 2.25, 2.28], "Ge": [2.43]}, "largest_move_of_a_host_atom_Å": 1.79, "the_cell's_moment_μB": 0, "highest_filled_orbital": {"eV": 0.16, "percent_on_the_guest": 3}, "lowest_empty_orbital": {"eV": 1.7, "percent_on_the_guest": 1}}, "-1": {"nearest_atoms_Å": {"S": [2.25, 2.26], "Se": [2.39], "Ge": [2.45]}, "largest_move_of_a_host_atom_Å": 2.02, "the_cell's_moment_μB": 0, "highest_filled_orbital": {"eV": 0.32, "percent_on_the_guest": 2}, "lowest_empty_orbital": {"eV": 1.72, "percent_on_the_guest": 1}}}}, "DD-RSH-CAM": {"moments_and_shares": "Hirshfeld's and Voronoi's, in our DFT code", "by_charge": {"+3": {"nearest_atoms_Å": {"S": [2.25, 2.26, 2.26], "Se": [2.41]}, "largest_move_of_a_host_atom_Å": 1.2, "the_cell's_moment_μB": 0, "highest_filled_orbital": {"eV": -0.16, "percent_on_the_guest": 0}, "lowest_empty_orbital": {"eV": 1.62, "percent_on_the_guest": 2}}, "+1": {"nearest_atoms_Å": {"S": [2.24, 2.25, 2.28], "Ge": [2.44]}, "largest_move_of_a_host_atom_Å": 1.78, "the_cell's_moment_μB": 0, "highest_filled_orbital": {"eV": 0.17, "percent_on_the_guest": 3}, "lowest_empty_orbital": {"eV": 1.65, "percent_on_the_guest": 1}}, "-1": {"nearest_atoms_Å": {"S": [2.25, 2.26], "Se": [2.39], "Ge": [2.46]}, "largest_move_of_a_host_atom_Å": 2.01, "the_cell's_moment_μB": 0, "highest_filled_orbital": {"eV": 0.31, "percent_on_the_guest": 2}, "lowest_empty_orbital": {"eV": 1.68, "percent_on_the_guest": 1}}}}}, "structure": {"host": {"relaxed_in": "r²SCAN+rVV10", "relaxed_by": "our DFT code", "cell": {"a": 5.773, "b": 5.773, "c": 11.269, "alpha": 101.96, "beta": 101.63, "gamma": 101.46}, "sites": [["Ge", "2i", 0.1141, 0.2519, 0.1172], ["Ge", "2i", 0.2436, 0.6238, 0.6297], ["Ge", "2i", 0.2426, 0.8629, 0.371], ["Ge", "2i", 0.3783, 0.2491, 0.8775], ["Se", "2i", 0.299, 0.2985, 0.3499], ["S", "2i", 0.1939, 0.2135, 0.657], ["S", "2i", 0.2077, 0.6946, 0.1495], ["S", "2i", 0.2966, 0.8087, 0.8512]], "starting_structure": "an ordered model of a disordered alloy, made by putting other elements into a structure from the Materials Project or the Crystallography Open Database and relaxing it with the learned potential PET-OMat"}, "defect_in_r²SCAN+rVV10": {"supercell_vectors_Å": [[2.353, -11.303, 0.0], [-11.546, -0.059, -0.001], [-3.515, 2.827, -10.665]], "the_16_nearest_atoms_from_the_guest_by_charge_Å": {"+3": [["S", 1.15, 1.33, -1.4], ["S", -1.08, -1.42, -1.38], ["S", -1.53, 1.27, 1.08], ["Se", 1.59, -1.3, 1.25], ["Ge", 1.08, -0.89, -2.59], ["Ge", -1.98, -0.93, 2.19], ["Ge", 0.41, 2.15, 2.31], ["Ge", 0.62, -0.55, 3.67], ["Ge", -2.48, 1.98, -2.04], ["Ge", 3.59, 1.76, -1.4], ["Ge", -1.01, -3.9, -1.4], ["S", 4.05, 1.42, 0.96], ["S", -0.55, -4.27, 0.96], ["S", -0.08, 0.09, -4.47], ["Se", 0.45, 4.36, 1.05], ["Ge", 4.23, -0.96, 1.23]], "+2": [["S", 0.83, -0.79, -1.91], ["S", 0.17, 2.24, 0.17], ["Se", -2.26, -0.7, 0.24], ["Ge", 0.43, -0.42, 2.37], ["Ge", -0.36, 2.63, -2.21], ["Ge", -2.79, -0.32, -2.25], ["Ge", 2.59, 2.47, 0.55], ["Se", 3.57, -0.67, 0.37], ["S", 1.4, -3.53, 0.29], ["Ge", -1.99, -3.23, 0.53], ["Ge", 3.24, -0.3, -2.13], ["S", -2.76, 2.13, -1.85], ["Ge", 0.91, -3.26, -2.08], ["Se", -1.08, 0.81, 3.8], ["Ge", -3.22, 2.45, 0.58], ["S", 3.09, 2.12, -1.82]], "+1": [["S", -1.01, 0.7, -1.87], ["S", 2.14, 0.68, 0.04], ["S", -0.32, -2.25, 0.12], ["Ge", -0.6, 0.36, 2.32], ["Ge", 2.58, 0.35, -2.36], ["Ge", 0.05, -2.68, -2.27], ["Ge", 1.83, 3.07, 0.59], ["Ge", -2.75, -2.51, 0.56], ["S", 0.77, -0.86, 3.67], ["S", -1.6, 3.5, 0.33], ["Se", 2.55, -2.19, -1.99], ["S", -3.84, 0.69, 0.28], ["Ge", 2.97, -2.5, 0.56], ["Ge", -1.19, 3.13, -2.05], ["Ge", -3.42, 0.35, -2.09], ["Se", 1.3, 3.52, -1.87]], "-1": [["S", -2.17, -0.59, -0.13], ["S", 0.91, -0.64, -1.97], ["Se", 0.25, 2.38, 0.04], ["Ge", 0.39, -0.31, 2.39], ["Ge", -1.8, -2.96, 0.33], ["Ge", -2.65, -0.17, -2.48], ["Ge", -0.27, 2.72, -2.46], ["Se", 1.47, -3.37, 0.19], ["Ge", 2.8, 2.6, 0.36], ["S", 3.8, -0.63, 0.11], ["S", -1.0, 0.94, 3.68], ["Ge", -2.95, 2.59, 0.42], ["Ge", 1.0, -3.09, -2.32], ["S", -2.64, 2.25, -2.02], ["Ge", 3.33, -0.23, -2.26], ["Ge", 2.58, 0.47, 3.2]]}}}, "notes": {"on all the methods": ["Charges from +3 to −1 were calculated, in a supercell of 64 atoms whose images lie 11.5 Å apart. There, at one mean-value k-point, away from Γ, VASP relaxed 127 defect structures with PBEsol, and then, with r²SCAN+rVV10, the best at each charge that the defect held. A relaxation stops, often at its first step in the second functional, once it is predicted to gain under 4 meV more in the first or 8 meV in the second (16 after its first step), and that gain is counted. One that runs out of steps may have up to 50 meV left. The size correction (after Kumagai and Oba) uses a static permittivity of 17 to 21 by axis. Of the structures in PBEsol, 72 began from random places, at charges of +3, +2 and +1, and two of these came to no usable end. An earlier best structure at each such charge was also relaxed further in PBEsol, towards a tolerance of 0.2 meV. Where PBEsol left other forms near the best there, the lowest few were relaxed in r²SCAN+rVV10 too. Last, one in PBEsol began from the best structure of a nearby charge. That stage, with its finds carried to nearby charges, lowered the first supercell's own state by 0.77 eV at +2 and 0.93 eV at +1. Since the first supercell's size can decide between close structures, five more of them, at charges of +3, +2 and +1, were relaxed in r²SCAN+rVV10 in a larger one too. No clearly lower state came of that. After all that, two more structures were supplied, since other runs of ours suggested a lower state or a further stable charge. At 0 and −1 there were two that we had reached by relaxations, at this charge or others, from a structure that our searches by DFT had found for another guest in this crystal. Each was relaxed in r²SCAN+rVV10 in the first supercell and, if it was sound there, in the larger one, which decides. At 0 and −1 it gave the only state that the defect holds by itself in r²SCAN+rVV10. This study's search in PBEsol hadn't reached 0 and −1. Each form that we had reached so was also tried in PBEsol at any nearby charge where it seemed promising, and only the best were supplied.", "But for what was supplied, only its likeliest places and some random ones were calculated, so a lower one may have been missed.", "A guest that takes a host atom's site, and leaves that atom between the others, can count as this defect too, but the search often misses such forms. The values aren't compared with those of the two as separate defects, which may cost less.", "Only the nearest neighbours are listed, so longer bonds may be left out.", "Every value leaves out spin–orbit coupling, which in r²SCAN+rVV10 hardly changes the host's gap.", "The host was relaxed with its symmetry kept. On a coarser k-mesh that both codes took, VASP's gap with the supercell's PAW files differs from our DFT code's in HSE06 by +0.005 eV (+0.3%), and in DD-RSH-CAM by +0.045 eV (+2.9%). The conduction-band bottom is set by our DFT code's gap, so depths below it from VASP's cells would change by as much against VASP's own.", "DD-RSH-CAM's share of exact exchange comes from the electronic permittivity in r²SCAN, and wasn't made self-consistent. Fitted to the screening in the random-phase approximation on r²SCAN's bands, its inverse range is 1.26 Å⁻¹.", "The search can still miss a lower structure. In 91 settled defects of a random sample, twelve further random starting structures at each charge that they held lowered the least energy at some Fermi level by over 0.1 eV in 11, in r²SCAN's first supercell. The median of those falls was 0.4 eV (17% of the gap), and the largest 1.9 eV. Counting unstable charges too, 27 of 424 states fell by over 0.1 eV. This record's search had one more round than was tested there, and how often that still misses a structure wasn't measured.", "To scale any error here, 0.1 eV is 6.2% of this crystal's gap in HSE06. The tests and other runs of ours that the methods' notes cite mostly used earlier builds of the programs."], "on r²SCAN+rVV10": ["Aligned by the mean electrostatic potential, HSE06's valence-band top lies 0.19 eV below r²SCAN+rVV10's, and its conduction-band bottom 0.19 eV above r²SCAN+rVV10's, whose gap is 1.24 eV with the supercell's settings. Unless it is said below, a deep level stays put while those edges move, so its depth changes by that edge's shift.", "With r²SCAN+rVV10, VASP also relaxed the states that are stable or nearly so in a larger supercell, of 144 atoms whose images lie 15.3 Å apart, and corrected them likewise. That changed their energies by +0.04 eV at +3, 0.00 eV at +2, +0.16 eV at +1, +0.14 eV at 0 and +0.15 eV at −1. In that cell they and the perfect crystal were last relaxed with four k-points in place of one, which by itself changed their energies by up to 0.08 eV. The results include those changes, while the structures and the relaxation that follows a capture are the first cell's. Any other charge takes the change of the nearest one that was repeated. Counting from the valence-band top, the first cell alone gave (+3/+1) at 0.39 eV; (+1/−1) at 0.97 eV. A still larger cell might move (+2/+1) and the formation energy by up to as much again, either way.", "The level (+1/−1) takes more than one electron at once (negative U), and there the charge 0 lies 0.12 eV higher.", "At a charge of +3, it has 3 S at 2.26 Å and 1 Se at 2.40 Å, and 3 Ge atoms have moved 1.1 to 1.2 Å away from it. At a charge of +2, with one unpaired electron and 65% of the atoms' spin on two Se and three Ge, it has 2 S at 2.24 Å, 1 Se at 2.38 Å and 1 Ge at 2.44 Å, and one Ge atom has moved 1.8 Å away from it. At a charge of +1, it has 3 S at 2.23 to 2.27 Å and 1 Ge at 2.42 Å, and one Ge atom has moved 1.8 Å away from it. At a charge of −1, it has 2 S at 2.26 Å, 1 Se at 2.39 Å and 1 Ge at 2.44 Å, and one Ge atom has moved 2.0 Å away from it.", "These energies put the crystal 27 meV per atom above its competing phases of other formulas, which is within the functional's error, so it is taken as level with them, which narrows the chemical potentials' range or fixes them. From its element at 0 K, whatever else that would form, it costs 2.25 eV less.", "At a charge of −1 the defect can capture a hole from the valence-band top, which frees 0.85 eV. The atoms then move, by 4.6 amu^½ Å in mass-weighted distance, and give 0.32 eV to phonons, so the emission peaks at 0.53 eV. Of that relaxation, 0.04 eV is the correction for the cell's size, mostly for the ions' polarisation beyond it. The motion and its forces are only those within the cell. By the forces that set off that motion, the phonons' mean energy is 19 meV, and so the Huang–Rhys factor is 17. That makes the band 0.18 eV wide at half its height in the cold, and 0.31 eV at 300 K. The two states' parabolas cross 0.21 eV up, which is the classical barrier to capture without light. Any error in HSE06's gap passes into these energies. This capture is at the level (0/−1), 0.85 eV above the valence-band top and 0.77 eV below the conduction-band bottom. That isn't among the levels above, since the state at a charge of 0 misses being stable by 0.12 eV where it comes nearest. In that state, with one unpaired electron and 59% of the atoms' spin on two Ge and one S, it has 2 S at 2.25 Å, 1 Se at 2.38 Å and 1 Ge at 2.44 Å, and one Ge atom has moved 1.9 Å away from it. Stiff modes rule the phonons' mean energy, so the Huang–Rhys factor is a lower bound. In our tests of an earlier version of this method in GaN, emission peaks were 0.15 to 0.9 eV too low, or 4 to 26% of its gap.", "The study stops at a charge of −1, though the defect may have room for more electrons. So a level may be missing, and the formation energy too high where the Fermi level is high.", "The charge +2 is stable by only 0.04 eV, which is within this method's error, so it may not be stable at all.", "The chemical potentials rest on energies at 0 K in r²SCAN+rVV10, by our DFT code, of the elements, the host and any competing phases, each relaxed within its symmetry and searched for lower magnetic states in small cells. Those phases were picked from lists of known and predicted crystals by earlier calculations and learned potentials' estimates, so one may have been missed. Unmeasured cells that seem to be only the host with a little of the guest weren't counted.", "At a charge of −1 it has pushed one Ge so far that it may have taken that atom's site, and left that atom as the interstitial. The two may then cost less apart."], "on HSE06": ["Our DFT code then relaxed the perfect cell and five of the defect's structures in HSE06, on the same lattice but without dispersion forces. The perfect cell's atoms moved by up to 0.02 Å, which gained 0.02 eV, and the defect's structures were given the same moves beforehand. The valence-band top and the gap of 1.64 eV are HSE06's by our DFT code for the crystal's own cell, whose atoms were relaxed likewise, but on a k-mesh and with its symmetry kept. That widened the gap by 0.02 eV.", "At each structure's end our DFT code searched for a lower electronic state, with the net spin free. The atoms were held in that search, so it can miss a state that is lower only once they have moved. For the states that count it found none more than 0.03 eV lower.", "Last, this hybrid relaxed the defect straight from each supplied structure. At 0 and −1 that gave the state that counts, whose gain on relaxing is from there.", "With r²SCAN+rVV10, VASP also relaxed the states that are stable or nearly so in a larger supercell, of 144 atoms whose images lie 15.3 Å apart, and corrected them likewise. That changed their energies by +0.04 eV at +3, 0.00 eV at +2, +0.16 eV at +1, +0.14 eV at 0 and +0.15 eV at −1. In that cell they and the perfect crystal were last relaxed with four k-points in place of one, which by itself changed their energies by up to 0.08 eV. HSE06 wasn't run in that cell, and its energies at those charges are given the same changes. A still larger cell might move a level by up to as much again, either way. Any other charge takes the change of the nearest one that was repeated.", "As the Fermi level rises through the gap, the defect's charge goes from +3 to +1, then −1. (+3/+1) lies 0.48 eV above the valence-band top and 1.16 eV below the conduction-band bottom. It takes more than one electron at once, but there the charge +2 lies 0.02 eV higher, so near that a negative U isn't shown. (+1/−1) lies 1.01 eV above the valence-band top and 0.63 eV below the conduction-band bottom. It takes more than one electron at once (negative U), and there the charge 0 lies 0.17 eV higher.", "Counting from the valence-band top, the study from r²SCAN+rVV10's energies, in HSE06's gap of 1.62 eV on r²SCAN's structure, has (+3/+2) at 0.41 eV; (+2/+1) at 0.48 eV; (+1/−1) at 0.97 eV.", "At a charge of +3, it has 3 S at 2.26 Å and 1 Se at 2.41 Å, and 3 Ge atoms have moved 1.1 to 1.2 Å away from it. At a charge of +1, it has 3 S at 2.25 to 2.28 Å and 1 Ge at 2.43 Å, and one Ge atom has moved 1.8 Å away from it. At a charge of −1, it has 2 S at 2.26 Å, 1 Se at 2.39 Å and 1 Ge at 2.45 Å, and one Ge atom has moved 2.0 Å away from it.", "The defect's own relaxation in HSE06 gained 0.02 eV at +3, 0.01 eV at +2, 0.02 eV at +1, 0.02 eV at 0 and 0.02 eV at −1.", "The following capture's numbers are only for information, and aren't settled, since one of its two states isn't counted as stable. At a charge of −1 the defect can capture a hole from the valence-band top, which frees 0.83 eV. The atoms then move, by 4.6 amu^½ Å in mass-weighted distance, and give 0.36 eV to phonons, so the emission peaks at 0.47 eV. Of that relaxation, 0.04 eV is the correction for the cell's size, mostly for the ions' polarisation beyond it. The motion and its forces are only those within the cell. By the forces that set off that motion, the phonons' mean energy is 19 meV, and so the Huang–Rhys factor is 19. That makes the band 0.20 eV wide at half its height in the cold, and 0.33 eV at 300 K. The two states' parabolas cross 0.15 eV up, which is the classical barrier to capture without light. Any error in HSE06's gap passes into these energies. This capture is at the level (0/−1), 0.83 eV above the valence-band top and 0.80 eV below the conduction-band bottom. That isn't among the levels above, since the state at a charge of 0 misses being stable by 0.17 eV where it comes nearest. In that state, with one unpaired electron and 52% of the atoms' spin on two Ge and one S, it has 2 S at 2.25 Å, 1 Se at 2.38 Å and 1 Ge at 2.45 Å, and one Ge atom has moved 1.9 Å away from it.", "The study stops at a charge of −1, though the defect may have room for more electrons. So a level may be missing where the Fermi level is high.", "At a charge of −1 it has in effect taken one Ge's site in the first supercell, so the atom without a site is the host's."], "on DD-RSH-CAM": ["Our DFT code then relaxed the perfect cell and five of the defect's structures in DD-RSH-CAM, on the same lattice but without dispersion forces. The perfect cell's atoms moved by up to 0.01 Å, which gained 0.01 eV, and the defect's structures were given the same moves beforehand. The valence-band top and the gap of 1.57 eV are DD-RSH-CAM's by our DFT code for the crystal's own cell, whose atoms were relaxed likewise, but on a k-mesh and with its symmetry kept. That widened the gap by 0.01 eV. DD-RSH-CAM's share of exact exchange falls from 100% at short range to 9% at long range, which is the inverse of the crystal's electronic permittivity, and is half way between at 0.4 Å.", "At each structure's end our DFT code searched for a lower electronic state, with the net spin free. The atoms were held in that search, so it can miss a state that is lower only once they have moved. For the states that count it found none more than 0.03 eV lower.", "Last, this hybrid relaxed the defect straight from each supplied structure. At 0 and −1 that gave the state that counts, whose gain on relaxing is from there.", "With r²SCAN+rVV10, VASP also relaxed the states that are stable or nearly so in a larger supercell, of 144 atoms whose images lie 15.3 Å apart, and corrected them likewise. That changed their energies by +0.04 eV at +3, 0.00 eV at +2, +0.16 eV at +1, +0.14 eV at 0 and +0.15 eV at −1. In that cell they and the perfect crystal were last relaxed with four k-points in place of one, which by itself changed their energies by up to 0.08 eV. DD-RSH-CAM wasn't run in that cell, and its energies at those charges are given the same changes. A still larger cell might move a level by up to as much again, either way. Any other charge takes the change of the nearest one that was repeated.", "As the Fermi level rises through the gap, the defect's charge goes from +3 to +1, then −1. (+3/+1) lies 0.52 eV above the valence-band top and 1.05 eV below the conduction-band bottom. It takes more than one electron at once, but there the charge +2 lies 0.03 eV higher, so near that a negative U isn't shown. (+1/−1) lies 0.99 eV above the valence-band top and 0.58 eV below the conduction-band bottom. It takes more than one electron at once (negative U), and there the charge 0 lies 0.16 eV higher.", "Counting from the valence-band top, the study from r²SCAN+rVV10's energies, in HSE06's gap of 1.6 eV, has (+3/+2) at 0.41 eV; (+2/+1) at 0.48 eV; (+1/−1) at 0.97 eV. That puts (+3/+2) 1.21 eV, (+2/+1) 1.13 eV and (+1/−1) 0.65 eV below HSE06's conduction-band bottom.", "At a charge of +3, it has 3 S at 2.26 Å and 1 Se at 2.41 Å, and 3 Ge atoms have moved 1.1 to 1.2 Å away from it. At a charge of +1, it has 3 S at 2.24 to 2.28 Å and 1 Ge at 2.44 Å, and one Ge atom has moved 1.8 Å away from it. At a charge of −1, it has 2 S at 2.26 Å, 1 Se at 2.39 Å and 1 Ge at 2.46 Å, and one Ge atom has moved 2.0 Å away from it.", "The defect's own relaxation in DD-RSH-CAM gained 0.02 eV at +3, 0.01 eV at +2, 0.01 eV at +1, 0.01 eV at 0 and 0.01 eV at −1.", "The following capture's numbers are only for information, and aren't settled, since one of its two states isn't counted as stable. At a charge of −1 the defect can capture a hole from the valence-band top, which frees 0.83 eV. The atoms then move, by 4.6 amu^½ Å in mass-weighted distance, and give 0.34 eV to phonons, so the emission peaks at 0.50 eV. Of that relaxation, 0.04 eV is the correction for the cell's size, mostly for the ions' polarisation beyond it. The motion and its forces are only those within the cell. By the forces that set off that motion, the phonons' mean energy is 19 meV, and so the Huang–Rhys factor is 18. That makes the band 0.19 eV wide at half its height in the cold, and 0.32 eV at 300 K. The two states' parabolas cross 0.18 eV up, which is the classical barrier to capture without light. Any error in DD-RSH-CAM's gap passes into these energies. This capture is at the level (0/−1), 0.83 eV above the valence-band top and 0.74 eV below the conduction-band bottom. That isn't among the levels above, since the state at a charge of 0 misses being stable by 0.16 eV where it comes nearest. In that state, with one unpaired electron and 49% of the atoms' spin on two Ge and one S, it has 2 S at 2.25 Å, 1 Se at 2.38 Å and 1 Ge at 2.46 Å, and one Ge atom has moved 1.9 Å away from it.", "The study stops at a charge of −1, though the defect may have room for more electrons. So a level may be missing where the Fermi level is high.", "At a charge of −1 it has pushed one Ge so far that it may have taken that atom's site, and left that atom as the interstitial. The two may then cost less apart."]}, "run_times": ["HSE06 single point, with a search for lower states, in our DFT code (64 atoms): 179 s on 8 vCPUs (AMD EPYC).", "HSE06 relaxation, with a search for lower states, in our DFT code, 4 runs (64 to 65 atoms): 161 to 992 s each on 8 vCPUs (AMD EPYC, Intel Xeon).", "HSE06 band edges of the host in our DFT code, 2 runs (16 atoms): 18 to 26 s each on 16 vCPUs (AMD EPYC).", "HSE06 relaxation of the host's own cell in our DFT code (16 atoms): 64 s on 8 vCPUs (Intel Xeon).", "DD-RSH-CAM single point, with a search for lower states, in our DFT code (64 atoms): 254 s on 8 vCPUs (AMD EPYC).", "DD-RSH-CAM relaxation, with a search for lower states, in our DFT code, 4 runs (64 to 65 atoms): 337 to 1,192 s each on 8 vCPUs (Intel Xeon).", "DD-RSH-CAM band edges of the host in our DFT code, 2 runs (16 atoms): 22 to 32 s each on 16 vCPUs (AMD EPYC).", "DD-RSH-CAM relaxation of the host's own cell in our DFT code (16 atoms): 215 s on 8 vCPUs (Intel Xeon).", "HSE06 relaxation, with a search for lower states, in our DFT code, 2 runs (65 atoms): 14 to 23 s each on one H100.", "HSE06 single point, with a search for lower states, in our DFT code (65 atoms): 14 s on one H100.", "DD-RSH-CAM relaxation, with a search for lower states, in our DFT code, 2 runs (65 atoms): 19 to 30 s each on one H100.", "DD-RSH-CAM single point, with a search for lower states, in our DFT code (65 atoms): 18 s on one H100.", "HSE06 single point of a reference in our DFT code (1 atoms): 11 s on 8 vCPUs (AMD EPYC).", "r²SCAN+rVV10 single point, with a search for lower states, in our DFT code, 5 runs (64 to 65 atoms): 76 to 184 s each on 8 vCPUs (AMD EPYC, AMD EPYC 9755, Intel Xeon).", "r²SCAN+rVV10 single point of a reference in our DFT code (1 atoms): 2 s on 8 vCPUs (AMD EPYC).", "G₀W₀ of the host in our DFT code (16 atoms): 107 s on 16 vCPUs (Intel Xeon).", "G₀W₀ of a doped supercell in our DFT code (65 atoms): 149 s on 16 vCPUs (AMD EPYC)."]}